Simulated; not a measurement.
{"series": "Responses to fields and strains: Fluorite oxides with 1 Si on cation sites and 2 uncompensated anion vacancies, in a cell of 32 formula units, stress-free", "what_changes": "the host", "about": "These values are gathered from the members' own records, and the series may have further members that aren't given here. A pair of members is compared in the methods that have both. The methods disagree on it if two put it in opposite orders, each by more than any stated margin, and it's otherwise too close to tell if one is within that margin. Signs are counted likewise. A percentage is null where the mean size is within the margin. Agreement between methods doesn't show that they're right.", "quantities": [{"quantity": "the polar phase's mean static permittivity", "methods_and_checks": ["DFT, for one domain at 0 K, from structures that the learned potential PET-MAD proposed. Each functional has its own relaxations. Against measurements, the static permittivity of stress-free cells in r²SCAN+rVV10 had errors of −31 to +145% (8 values) in HfO2 and its alloys and −11 to +27% (6 values) in ZrO2 and its alloys."], "members": [{"member": "Hf0.5Zr0.5O2", "r²SCAN+rVV10": 23.5, "r²SCAN": 24.2, "PBEsol": 25.1, "LDA": 24.1, "HSE06": 23.3}, {"member": "HfO2", "r²SCAN+rVV10": 21.5, "r²SCAN": 22.3, "PBEsol": 22.7, "LDA": 21.7, "HSE06": 21.5}, {"member": "ZrO2", "r²SCAN+rVV10": 25.7, "r²SCAN": 26.7, "PBEsol": 26.8, "LDA": 25.3, "HSE06": 25.8}], "agreement": {"margin": 0.3, "all methods": {"on_each_member's_sign": {"agree": 3, "disagree": 0}, "on_each_pair's_order": {"agree": 3, "disagree": 0}}, "r²SCAN against r²SCAN+rVV10": {"on_each_member's_sign": {"agree": 3, "disagree": 0}, "on_each_pair's_order": {"agree": 3, "disagree": 0}, "mean_difference": 0.833, "mean_absolute_difference_as_percent_of_the_mean_size": 3.5, "mean_absolute_difference_in_changes_between_members_as_percent_of_their_mean_size": 7.1}, "PBEsol against r²SCAN+rVV10": {"on_each_member's_sign": {"agree": 3, "disagree": 0}, "on_each_pair's_order": {"agree": 3, "disagree": 0}, "mean_difference": 1.3, "mean_absolute_difference_as_percent_of_the_mean_size": 5.5, "mean_absolute_difference_in_changes_between_members_as_percent_of_their_mean_size": 11.9}, "LDA against r²SCAN+rVV10": {"on_each_member's_sign": {"agree": 3, "disagree": 0}, "on_each_pair's_order": {"agree": 3, "disagree": 0}, "mean_difference": 0.133, "mean_absolute_difference_as_percent_of_the_mean_size": 1.7, "mean_absolute_difference_in_changes_between_members_as_percent_of_their_mean_size": 23.8}, "HSE06 against r²SCAN+rVV10": {"on_each_member's_sign": {"agree": 3, "disagree": 0}, "on_each_pair's_order": {"agree": 3, "disagree": 0}, "mean_difference": -0.0333, "mean_absolute_difference_as_percent_of_the_mean_size": 0.4, "mean_absolute_difference_in_changes_between_members_as_percent_of_their_mean_size": 7.1}}}, {"quantity": "the polar phase's e33, in C/m²", "methods_and_checks": ["DFT, for one domain at 0 K, from structures that the learned potential PET-MAD proposed. Each functional has its own relaxations. Signs are for an axis along the polarisation, as counted from the fluorite structure. This quantity wasn't checked against measurements in HfO2 or ZrO2."], "members": [{"member": "Hf0.5Zr0.5O2", "r²SCAN+rVV10": -1.27, "r²SCAN": -1.14, "PBEsol": -1.21, "LDA": -1.39, "HSE06": -1.13}, {"member": "HfO2", "r²SCAN+rVV10": -1.59, "r²SCAN": -1.45, "PBEsol": -1.55, "LDA": -1.7, "HSE06": -1.44}, {"member": "ZrO2", "r²SCAN+rVV10": -2.01, "r²SCAN": -1.77, "PBEsol": -1.92, "LDA": -2.18, "HSE06": -1.61}], "agreement": {"margin": 0.015, "all methods": {"on_each_member's_sign": {"agree": 3, "disagree": 0}, "on_each_pair's_order": {"agree": 3, "disagree": 0}}, "r²SCAN against r²SCAN+rVV10": {"on_each_member's_sign": {"agree": 3, "disagree": 0}, "on_each_pair's_order": {"agree": 3, "disagree": 0}, "mean_difference": 0.17, "mean_absolute_difference_as_percent_of_the_mean_size": 10.5, "mean_absolute_difference_in_changes_between_members_as_percent_of_their_mean_size": 14.9}, "PBEsol against r²SCAN+rVV10": {"on_each_member's_sign": {"agree": 3, "disagree": 0}, "on_each_pair's_order": {"agree": 3, "disagree": 0}, "mean_difference": 0.0633, "mean_absolute_difference_as_percent_of_the_mean_size": 3.9, "mean_absolute_difference_in_changes_between_members_as_percent_of_their_mean_size": 6.8}, "LDA against r²SCAN+rVV10": {"on_each_member's_sign": {"agree": 3, "disagree": 0}, "on_each_pair's_order": {"agree": 3, "disagree": 0}, "mean_difference": -0.133, "mean_absolute_difference_as_percent_of_the_mean_size": 8.2, "mean_absolute_difference_in_changes_between_members_as_percent_of_their_mean_size": 8.1}, "HSE06 against r²SCAN+rVV10": {"on_each_member's_sign": {"agree": 3, "disagree": 0}, "on_each_pair's_order": {"agree": 3, "disagree": 0}, "mean_difference": 0.23, "mean_absolute_difference_as_percent_of_the_mean_size": 14.2, "mean_absolute_difference_in_changes_between_members_as_percent_of_their_mean_size": 35.1}}}, {"quantity": "the polar phase's d33 with its plane clamped, in pm/V", "methods_and_checks": ["DFT, for one domain at 0 K, from structures that the learned potential PET-MAD proposed. Each functional has its own relaxations. Signs are for an axis along the polarisation, as counted from the fluorite structure. This quantity wasn't checked against measurements in HfO2 or ZrO2."], "members": [{"member": "Hf0.5Zr0.5O2", "r²SCAN+rVV10": -3.46, "r²SCAN": -3.08, "PBEsol": -3.43, "LDA": -3.89, "HSE06": -2.98}, {"member": "HfO2", "r²SCAN+rVV10": -4.21, "r²SCAN": -3.81, "PBEsol": -4.29, "LDA": -4.59, "HSE06": -3.73}, {"member": "ZrO2", "r²SCAN+rVV10": -5.86, "r²SCAN": -5.08, "PBEsol": -5.81, "LDA": -6.49, "HSE06": -4.42}], "agreement": {"margin": 0.05, "all methods": {"on_each_member's_sign": {"agree": 3, "disagree": 0}, "on_each_pair's_order": {"agree": 3, "disagree": 0}}, "r²SCAN against r²SCAN+rVV10": {"on_each_member's_sign": {"agree": 3, "disagree": 0}, "on_each_pair's_order": {"agree": 3, "disagree": 0}, "mean_difference": 0.52, "mean_absolute_difference_as_percent_of_the_mean_size": 11.5, "mean_absolute_difference_in_changes_between_members_as_percent_of_their_mean_size": 16.7}, "PBEsol against r²SCAN+rVV10": {"on_each_member's_sign": {"agree": 3, "disagree": 0}, "on_each_pair's_order": {"agree": 3, "disagree": 0}, "mean_difference": 0.0, "mean_absolute_difference_as_percent_of_the_mean_size": 1.2, "mean_absolute_difference_in_changes_between_members_as_percent_of_their_mean_size": 5.4}, "LDA against r²SCAN+rVV10": {"on_each_member's_sign": {"agree": 3, "disagree": 0}, "on_each_pair's_order": {"agree": 3, "disagree": 0}, "mean_difference": -0.48, "mean_absolute_difference_as_percent_of_the_mean_size": 10.6, "mean_absolute_difference_in_changes_between_members_as_percent_of_their_mean_size": 10.4}, "HSE06 against r²SCAN+rVV10": {"on_each_member's_sign": {"agree": 3, "disagree": 0}, "on_each_pair's_order": {"agree": 3, "disagree": 0}, "mean_difference": 0.8, "mean_absolute_difference_as_percent_of_the_mean_size": 17.7, "mean_absolute_difference_in_changes_between_members_as_percent_of_their_mean_size": 40.0}}}, {"quantity": "the tetragonal phase's mean static permittivity", "methods_and_checks": ["DFT, for one domain at 0 K, from structures that the learned potential PET-MAD proposed. Each functional has its own relaxations. Against measurements, the static permittivity of stress-free cells in r²SCAN+rVV10 had errors of −31 to +145% (8 values) in HfO2 and its alloys and −11 to +27% (6 values) in ZrO2 and its alloys."], "members": [{"member": "Hf0.5Zr0.5O2", "note": "In r²SCAN and HSE06 the tetragonal cell has distorted with the cell's own period, and only 52% of the Hf and Zr that could have eight bonds keep them. That can halve its permittivity. The other methods are in a less distorted form.", "r²SCAN+rVV10": 45.7, "r²SCAN": 34.7, "PBEsol": 47.5, "LDA": 38.1, "HSE06": 33.2}, {"member": "HfO2", "note": "In r²SCAN and HSE06 the tetragonal cell has distorted with the cell's own period, and only 39 to 47% of the Hf and Zr that could have eight bonds keep them. That can halve its permittivity. The other methods are in a less distorted form. In r²SCAN+rVV10 the tetragonal cell would deform if it were wholly free, so its permittivity is only that of a held cell. The other methods weren't tested for that. The tetragonal phase's atoms moved further after its cell was relaxed, which leaves a stress of 1.0 GPa in r²SCAN.", "PBEsol": 66.7, "LDA": 40.9, "HSE06": 27.8}, {"member": "ZrO2", "r²SCAN+rVV10": 39.7, "r²SCAN": 45.2, "PBEsol": 41.8, "LDA": 33.7, "HSE06": 42.7}]}, {"quantity": "the monoclinic phase's mean static permittivity", "methods_and_checks": ["DFT, for one domain at 0 K, from structures that the learned potential PET-MAD proposed. Each functional has its own relaxations. Against measurements, the static permittivity of stress-free cells in r²SCAN+rVV10 had errors of −31 to +145% (8 values) in HfO2 and its alloys and −11 to +27% (6 values) in ZrO2 and its alloys."], "members": [{"member": "Hf0.5Zr0.5O2", "r²SCAN+rVV10": 19.5, "r²SCAN": 19.7, "PBEsol": 20.5, "LDA": 19.7, "HSE06": 18.8}, {"member": "HfO2", "r²SCAN+rVV10": 18.1, "r²SCAN": 18.5, "PBEsol": 19.0, "LDA": 18.2, "HSE06": 17.8}, {"member": "ZrO2", "r²SCAN+rVV10": 20.3, "r²SCAN": 20.5, "PBEsol": 21.3, "LDA": 20.3, "HSE06": 19.6}], "agreement": {"margin": 0.2, "all methods": {"on_each_member's_sign": {"agree": 3, "disagree": 0}, "on_each_pair's_order": {"agree": 3, "disagree": 0}}, "r²SCAN against r²SCAN+rVV10": {"on_each_member's_sign": {"agree": 3, "disagree": 0}, "on_each_pair's_order": {"agree": 3, "disagree": 0}, "mean_difference": 0.267, "mean_absolute_difference_as_percent_of_the_mean_size": 1.4, "mean_absolute_difference_in_changes_between_members_as_percent_of_their_mean_size": 9.1}, "PBEsol against r²SCAN+rVV10": {"on_each_member's_sign": {"agree": 3, "disagree": 0}, "on_each_pair's_order": {"agree": 3, "disagree": 0}, "mean_difference": 0.967, "mean_absolute_difference_as_percent_of_the_mean_size": 5.0, "mean_absolute_difference_in_changes_between_members_as_percent_of_their_mean_size": 4.5}, "LDA against r²SCAN+rVV10": {"on_each_member's_sign": {"agree": 3, "disagree": 0}, "on_each_pair's_order": {"agree": 3, "disagree": 0}, "mean_difference": 0.1, "mean_absolute_difference_as_percent_of_the_mean_size": 0.5, "mean_absolute_difference_in_changes_between_members_as_percent_of_their_mean_size": 9.1}, "HSE06 against r²SCAN+rVV10": {"on_each_member's_sign": {"agree": 3, "disagree": 0}, "on_each_pair's_order": {"agree": 3, "disagree": 0}, "mean_difference": -0.567, "mean_absolute_difference_as_percent_of_the_mean_size": 2.9, "mean_absolute_difference_in_changes_between_members_as_percent_of_their_mean_size": 18.2}}}]}